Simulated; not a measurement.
{"formula": "Li2PtO3", "space_group": "C2/m", "property": "Seebeck coefficient against doping and temperature", "of": {"carriers": "holes"}, "method": {"name": "Boltzmann equation at a constant relaxation time, on r²SCAN's bands with spin–orbit coupling", "program": "The DFT code and BoltzTraP2 26.3.1", "known_error": "In our only tests with gaps over 1 eV in r²SCAN, on three oxides and TiCoSb, whose gaps reach 2.2 eV, it fell short of all 14 measured coefficients, typically by a third."}, "notes": ["BoltzTraP2 interpolated the bands from 165 k-points that symmetry leaves distinct, and misses further points near the edges by about 1 meV.", "Each mass is that of one parabolic band with as many holes and the same conductivity or Seebeck coefficient.", "The values without an axis are for grains of all orientations side by side. In so low a symmetry the axes are the conductivity's principal ones, which are found anew at each doping and temperature.", "While one sign of carrier conducts, the coefficient depends on how the relaxation time changes with energy, and not on its length. The second set of values has scattering in proportion to the density of states, which in doped crystals missed measurements by more, nearly always falling short, and sometimes had the wrong sign.", "Doping only moves the Fermi level in the static crystal's bands, which is crude at 10²¹ per cm³. Phonon drag and polarons are left out, and whether the crystal can be so doped or so heated isn't calculated.", "The remaining notes are on the crystal's structure and ground state.", "In our tests on compounds of Rh, Ir, Pd, Pt or Au with oxygen or a halogen, the gap in r²SCAN was typically 30 to 50% narrower than HSE06's, which may itself be too wide."], "caution": "Some of these results are doubtful; see the notes after them.", "values": {"net_doping_per_cm3": [1e+18, 1e+19, 1e+20, 1e+21], "seebeck_coefficient_microvolt_per_K": {"300 K": [801, 603, 405, 208], "600 K": [841, 642, 444, 244], "900 K": [861, 662, 464, 264]}, "seebeck_coefficient_with_scattering_by_density_of_states_microvolt_per_K": {"300 K": [755, 557, 360, 175], "600 K": [828, 630, 432, 234], "900 K": [860, 662, 463, 264]}, "seebeck_coefficient_by_axis_microvolt_per_K": {"best conducting": {"300 K": [800, 601, 403, 208], "600 K": [843, 645, 446, 246], "900 K": [863, 664, 466, 266]}, "second": {"300 K": [800, 601, 403, 205], "600 K": [833, 634, 436, 234], "900 K": [850, 652, 453, 253]}, "third": {"300 K": [814, 616, 418, 220], "600 K": [858, 660, 461, 262], "900 K": [882, 684, 485, 286]}}, "conductivity_over_relaxation_time_1e18_per_ohm_m_s": {"300 K": [0.0052, 0.052, 0.52, 4.9], "600 K": [0.0035, 0.035, 0.35, 3.3], "900 K": [0.0025, 0.025, 0.25, 2.4]}, "conductivity_over_relaxation_time_by_axis_1e18_per_ohm_m_s": {"best conducting": {"300 K": [0.0074, 0.074, 0.73, 6.9], "600 K": [0.005, 0.05, 0.5, 4.7], "900 K": [0.0037, 0.036, 0.36, 3.5]}, "second": {"300 K": [0.0065, 0.065, 0.64, 6.1], "600 K": [0.0042, 0.042, 0.41, 3.9], "900 K": [0.0029, 0.029, 0.29, 2.7]}, "third": {"300 K": [0.0018, 0.018, 0.18, 1.7], "600 K": [0.0014, 0.013, 0.13, 1.3], "900 K": [0.0011, 0.011, 0.11, 1.0]}}, "fermi_level_below_the_valence_band_top_eV": {"300 K": [-0.18, -0.12, -0.06, 0.0], "600 K": [-0.42, -0.3, -0.18, -0.06], "900 K": [-0.67, -0.49, -0.31, -0.13]}, "conductivity_mass_in_electron_masses": {"300 K": [5.4, 5.4, 5.4, 5.7], "600 K": [8.1, 8.1, 8.1, 8.5], "900 K": [11, 11, 11, 12]}, "seebeck_mass_in_electron_masses": {"300 K": [11, 11, 11, 10], "600 K": [7.4, 7.4, 7.3, 6.9], "900 K": [5.7, 5.7, 5.7, 5.5]}, "highest_power_factor_over_relaxation_time_1e10_W_per_m_K2_s": {"300 K": 21, "600 K": 20, "900 K": 17}, "doping_at_that_power_factor_per_cm3": {"300 K": 1e+21, "600 K": 1e+21, "900 K": 1e+21}, "seebeck_coefficient_at_that_power_factor_microvolt_per_K": {"300 K": 208, "600 K": 244, "900 K": 264}, "gap_of_these_bands_eV": 2.35}, "structure": {"cell": {"a": 5.195, "b": 8.986, "c": 5.071, "beta": 110}, "sites": [["Li", "2a", 0, 0, 0], ["Li", "2d", 0, 0.5, 0.5], ["Li", "4g", 0, 0.3372, 0], ["Pt", "4h", 0, 0.1667, 0.5], ["O", "4i", 0.2319, 0, 0.7357], ["O", "8j", 0.249, 0.1735, 0.2668]], "relaxed_in": "r²SCAN", "starting_structure": "a calculated one from the Open Quantum Materials Database"}, "ground_state": {"method": "r²SCAN", "program": "dft", "energy_above_hull_meV_per_atom": 0, "magnetic_order": "none"}, "notes_on_the_results": {"notes": ["The holes are so heavy that they may hop rather than move in bands, which the calculation assumes.", "The bands have a gap of 2.35 eV, against a gap of 2.41 eV without spin–orbit coupling.", "Within 0.3 eV of their top, the valence bands have maxima at the zone-boundary point k = (0, 1, 0) (one valley), at the zone-boundary point k = (0.5, 0.5, 0) (2 valleys, 0.01 eV lower) and at a point near k = (0.6, 0, −0.2) (2 valleys, 0.21 eV lower). Here k is in the reciprocal axes of the conventional cell. Valleys with a barrier of under 15 meV between them count as one.", "The highest power factor is sought among the dopings of 10¹⁷ to 10²¹ per cm³ that give the coefficient the carriers' own sign, and leave the Fermi level within 0.5 eV of the gap. At 300, 600 and 900 K it is still rising at one of those limits."]}, "run_times": {"this_property": ["r²SCAN+SOC single point with band energies, 2 runs (12 atoms, 100 k-points): 12 s (bands at 89 k-points) and 14 s (bands at 116 k-points) on 16 vCPUs (AMD EPYC).", "BoltzTraP2, band interpolation and Boltzmann transport (12 atoms, 9 bands, 165 irreducible k-points): 8 s on 4 vCPUs (Intel Xeon).", "BoltzTraP2, band interpolation and search for valleys (12 atoms, 9 bands, 165 irreducible k-points): 2 s on 4 vCPUs (Intel Xeon).", "Together these used 7.6 vCPU-minutes."]}}